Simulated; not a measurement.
{"formula": "La2NiIr3Al4", "space_group": "P-4m2", "property": "electric field gradients and quadrupole couplings", "method": {"name": "r²SCAN", "program": "our DFT code", "known_error": "These runs use's own PAW data, which differ from the ground state's."}, "notes": ["The gradients are for atoms at rest. Vzz is the tensor's principal value of largest size. A coupling is the size of eQVzz/h, for the isotope's tabulated quadrupole moment Q (Stone, IAEA, INDC(NDS)-0833, 2021). A site's number counts its element's sites in the structure's order.", "Spin–orbit coupling is left out, which can move the gradients at and beside Ir. In our tests it moved some heavy elements' by next to nothing, and Bi's in Bi₂Se₃ by over half.", "At La, Ni, Al1, Al2 and Al3, a coarser mesh of k-points may change the gradient by up to a quarter, or by 0.04 × 10²¹ V/m² where it is small."], "structure": {"cell": {"a": 4.221, "c": 10.437}, "sites": [["La", "2g", 0, 0.5, 0.2438], ["Ni", "1a", 0, 0, 0], ["Ir", "1b", 0.5, 0.5, 0], ["Ir", "2g", 0, 0.5, 0.6358], ["Al", "1c", 0.5, 0.5, 0.5], ["Al", "1d", 0, 0, 0.5], ["Al", "2g", 0, 0.5, 0.8829]], "relaxed_in": "r²SCAN", "starting_structure": "a calculated one from the Alexandria database"}, "values": {"sites": {"La": {"Vzz_1e21_V_per_m2": 3.87, "asymmetry": 0.31, "isotope": "139La", "quadrupole_coupling_size_MHz": 19.3, "highest_NQR_line_MHz": 4.1}, "Ni": {"Vzz_1e21_V_per_m2": 0.33, "asymmetry": 0.0, "isotope": "61Ni", "quadrupole_coupling_size_MHz": 1.28, "highest_NQR_line_MHz": 0.642}, "Ir1": {"Vzz_1e21_V_per_m2": 14.2, "asymmetry": 0.0, "Vzz_axis": "along c", "isotope": "191Ir", "quadrupole_coupling_size_MHz": 280, "highest_NQR_line_MHz": 140}, "Ir2": {"Vzz_1e21_V_per_m2": -16.2, "asymmetry": 0.03, "Vzz_axis": "along c (towards a neighbouring Al)", "isotope": "191Ir", "quadrupole_coupling_size_MHz": 320, "highest_NQR_line_MHz": 160}, "Al1": {"Vzz_1e21_V_per_m2": -0.5, "asymmetry": 0.0, "isotope": "27Al", "quadrupole_coupling_size_MHz": 1.77, "highest_NQR_line_MHz": 0.532}, "Al2": {"Vzz_1e21_V_per_m2": -0.49, "asymmetry": 0.0, "isotope": "27Al", "quadrupole_coupling_size_MHz": 1.72, "highest_NQR_line_MHz": 0.516}, "Al3": {"Vzz_1e21_V_per_m2": 1.54, "asymmetry": 0.24, "isotope": "27Al", "quadrupole_coupling_size_MHz": 5.47, "highest_NQR_line_MHz": 1.62}}}, "ground_state": {"method": "r²SCAN", "program": "our DFT code", "energy_above_hull_meV_per_atom": 34, "magnetic_order": "none"}, "notes_on_the_results": {"notes": ["By Löwdin's projections in our DFT code, Ir1's d orbitals hold 8.20 electrons, and dxy + dx²−y² − (dxz + dyz)/2 − dz² is −0.12, with z along the axis of Vzz; Ir2's d orbitals hold 8.25 electrons, and dxy + dx²−y² − (dxz + dyz)/2 − dz² is +0.03, with z along the axis of Vzz. These counts move charge from anions to cations, so they compare only between sites with like neighbours, and to about 0.03 electron. A positive imbalance makes Vzz more positive, but uneven p orbitals, which aren't counted, often outweigh it.", "The gradient at Ir1 and Ir2 is less sure than the known error says.", "The gradient at Ni is less sure than the known error says. In our repeats of gradients over 0.3 × 10²¹ V/m² that passed our other checks, our DFT code's and VASP's sizes differed by over a quarter at 17 of 48 sites of Ni, against 4% of the sites of most other elements."]}, "run_times": {"this_property": ["Our DFT code, r²SCAN single point with electric field gradients (10 atoms, 2,250 k-points): 1.9 min on 4 vCPUs (Intel Xeon).", "Our DFT code, r²SCAN single point with electric field gradients on a coarser k-mesh as a check (10 atoms, 968 k-points): 83 s on 4 vCPUs (Intel Xeon).", "Our DFT code, r²SCAN single point (10 atoms, 486 k-points): 27 s on 4 vCPUs (AMD EPYC).", "Together these used 15 vCPU-minutes."]}}